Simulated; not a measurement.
{"formula": "Zn2FeAl3O8", "space_group": "R-3m", "property": "effective masses", "method": {"name": "r²SCAN+U without spin–orbit coupling or phonons, as the bare bands' conductivity masses, averaged over each edge's carriers at 300 K", "program": "The DFT code and BoltzTraP2 26.3.1"}, "notes": ["A carrier's mass is the harmonic mean over directions.", "The distance to the next band is the least at one k-point, among the states within 0.1 eV of the edge.", "The moments are held in their order, which a real crystal may have lost at 300 K. Another order, even of nearly the same energy, can halve or double a heavy mass.", "Values are capped at 50 mₑ. A heavier mass is only rough, and the interpolation's noise can make it far too light.", "These masses can depend strongly on the U, and with the same U two codes differed by a quarter in one of our tests. Real carriers in such a crystal may hop as small polarons, which are left out.", "The remaining notes are on the crystal's structure and ground state.", "In our tests on oxides, the gap in r²SCAN with a U missed measured ones by 0.5 eV on average, and was about as often too wide as too narrow.", "r²SCAN+U can choose the wrong magnetic order, or give one to a crystal that really has none."], "caution": "Some of these results are doubtful; see the notes after them.", "structure": {"cell": {"a": 5.745, "c": 14.334}, "sites": [["Zn", "6c", 0, 0, 0.3743], ["Fe", "3a", 0, 0, 0], ["Al", "9d", 0.5, 0, 0.5], ["O", "6c", 0, 0, 0.2364], ["O", "18h", 0.1516, 0.8484, 0.0927]], "relaxed_in": "r²SCAN+U (U = 2.5 eV on Fe)", "starting_structure": "a calculated one, made by putting other elements into a structure from the Materials Project or the Crystallography Open Database and relaxing it with the learned potential PET-OMat"}, "values": {"electron_mass_mₑ": 12, "electron_masses_by_direction_mₑ": {"in the ab plane": 7.7, "along c": "over 50"}, "electron_density_of_states_mass_mₑ": 8.7, "effective_density_of_conduction_states_at_300_K_per_cm3": 6.4e+20, "distance_to_the_next_conduction_band_of_its_spin_eV": 0.01, "hole_mass_mₑ": 6.9, "hole_masses_by_direction_mₑ": {"in the ab plane": 5.0, "along c": 26}, "hole_density_of_states_mass_mₑ": 14, "effective_density_of_valence_states_at_300_K_per_cm3": 1.3e+21, "distance_to_the_next_valence_band_of_its_spin_eV": 0.0}, "ground_state": {"method": "r²SCAN+U", "program": "dft", "energy_above_hull_meV_per_atom": 10, "magnetic_order": "antiferromagnetic"}, "notes_on_the_results": {"notes": ["Electrons: 7.74 mₑ in the ab plane and 1200 along c, with a harmonic mean of 11.6. Their density-of-states mass, with all bands and valleys, is 8.67 mₑ. At the edge's own wavevector, the next band of its spin lies 0.10 eV higher. Among the states within 0.1 eV of the edge, that vertical distance falls to about 0.01 eV.", "The magnetic cell is twice as large as the crystal's primitive cell. That folds the bands, so the next band can be the same one, brought from another wavevector."], "on_the_method": {"known_error": "We have no test on magnets or on bands as narrow as its electrons' and holes', whose masses depend strongly on the functional and the U, and whose real carriers often hop as small polarons."}}, "run_times": {"this_property": ["r²SCAN+U single point with band energies, 5 runs (28 atoms, 200 k-points, spin-polarised): from 18 s (bands at 28 k-points) to 68 s (bands at 320 k-points) on 16 vCPUs (AMD EPYC), summing to 3.4 min.", "BoltzTraP2, band interpolation and Boltzmann transport (28 atoms, 10 bands, 170 irreducible k-points): 6 s on 4 vCPUs (Intel Xeon).", "Together these used 55 vCPU-minutes."]}}